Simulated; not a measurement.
{"formula": "HoAuSn", "space_group": "F-43m", "property": "Seebeck coefficient against doping and temperature", "of": {"carriers": "electrons"}, "method": {"name": "Boltzmann equation at a constant relaxation time, on r²SCAN's bands with spin–orbit coupling", "program": "VASP 6.6.1 and BoltzTraP2 26.3.1", "known_error": "In our tests on six undoped semimetals at 300 K, it had the wrong sign in four, and missed the measured coefficients by 9 to 177 μV/K. In later tests with our DFT code on ScAs and WSi₂, whose bands overlap by over 1 eV, it had the right signs, and missed their small coefficients by up to 7 μV/K. In our tests on 18 doped crystals with gaps under 1 eV in r²SCAN, it missed 76 measured coefficients by 24 μV/K in the median, and nine in ten by under 100."}, "notes": ["The bands are VASP's, with its own PAW files, since our DFT code can't give spin–orbit coupling with the PAW files that we made to hold 4f in the core. So their gap without the coupling can differ from the ground state's.", "BoltzTraP2 interpolated the bands from 172 k-points that symmetry leaves distinct, and misses further points near the edges by about 1 meV.", "Each mass is that of one parabolic band with as many electrons and the same conductivity or Seebeck coefficient. Those are of the electrons alone, and count the undoped crystal's own among them.", "While one sign of carrier conducts, the coefficient depends on how the relaxation time changes with energy, and not on its length. The second set of values has scattering in proportion to the density of states, which in doped crystals missed measurements by more, nearly always falling short, and sometimes had the wrong sign. Among undoped semimetals it had the measured sign in CoSi, NbP, NbAs, TaAs and ScAs, but on r²SCAN's bands not in Fe₂VAl.", "Doping only moves the Fermi level in the static crystal's bands, which is crude at 10²¹ per cm³. Phonon drag and polarons are left out, and whether the crystal can be so doped or so heated isn't calculated.", "The remaining notes are on the crystal's structure and ground state.", "Ho is calculated as trivalent, with its 4f electrons held in the core, so their moment and levels are left out. Its PAW file is pslibrary's, regenerated with an added f projector that was set by agreement with VASP.", "In an intermetallic compound, boride, carbide or silicide of a transition metal, the gap in r²SCAN can be too wide as well as too narrow.", "With spin–orbit coupling a gap in r²SCAN is usually too narrow, so it needn't be nearer the real one than the gap without.", "The ground state's values with spin–orbit coupling are our DFT code's without it, plus the changes that VASP finds in r²SCAN, since our DFT code can't add it with our PAW files that hold 4f electrons in the core."], "caution": "Some of these results are doubtful; see the notes after them.", "structure": {"cell": {"a": 6.657}, "sites": [["Ho", "4a", 0, 0, 0], ["Au", "4c", 0.25, 0.25, 0.25], ["Sn", "4b", 0.5, 0.5, 0.5]], "relaxed_in": "r²SCAN", "starting_structure": "a measured one from the Crystallography Open Database"}, "values": {"net_doping_per_cm3": [1e+18, 1e+19, 1e+20, 1e+21], "seebeck_coefficient_microvolt_per_K": {"300 K": [-40, -53, -105, -34], "600 K": [-42, -50, -106, -67], "900 K": [-45, -50, -93, -94]}, "seebeck_coefficient_with_scattering_by_density_of_states_microvolt_per_K": {"300 K": [37, 30, -45, -21], "600 K": [27, 24, -18, -41], "900 K": [17, 15, -9, -56]}, "conductivity_over_relaxation_time_1e18_per_ohm_m_s": {"300 K": [5.1, 5.2, 8.7, 65], "600 K": [9.6, 9.7, 12, 64], "900 K": [15, 15, 17, 64]}, "undoped_seebeck_coefficient_microvolt_per_K": {"300 K": -39, "600 K": -41, "900 K": -44}, "undoped_seebeck_coefficient_with_scattering_by_density_of_states_microvolt_per_K": {"300 K": 38, "600 K": 28, "900 K": 17}, "undoped_conductivity_over_relaxation_time_1e18_per_ohm_m_s": {"300 K": 5.1, "600 K": 9.6, "900 K": 15}, "undoped_carriers_of_each_sign_per_cm3": {"300 K": 3.4e+19, "600 K": 6.8e+19, "900 K": 1.1e+20}, "fermi_level_above_the_conduction_band_bottom_eV": {"300 K": [0.0, 0.01, 0.05, 0.28], "600 K": [-0.01, -0.01, 0.03, 0.27], "900 K": [-0.03, -0.02, 0.01, 0.26]}, "conductivity_mass_in_electron_masses": {"300 K": [0.39, 0.39, 0.39, 0.43], "600 K": [0.4, 0.4, 0.41, 0.44], "900 K": [0.42, 0.42, 0.42, 0.45]}, "seebeck_mass_in_electron_masses": {"300 K": [1.3, 1.3, 1.3, 1.1], "600 K": [1.2, 1.2, 1.2, 1.1], "900 K": [1.2, 1.2, 1.2, 1.2]}, "highest_power_factor_over_relaxation_time_1e10_W_per_m_K2_s": {"300 K": 12, "600 K": 33, "900 K": 57}, "doping_at_that_power_factor_per_cm3": {"300 K": 2e+20, "600 K": 5e+20, "900 K": 8e+20}, "seebeck_coefficient_at_that_power_factor_microvolt_per_K": {"300 K": -88, "600 K": -100, "900 K": -103}, "with_a_coefficient_of_at_least_100_microvolt_per_K": {"highest_power_factor_over_relaxation_time_1e10_W_per_m_K2_s": {"300 K": 12}, "doping_at_that_power_factor_per_cm3": {"300 K": 2e+20}, "seebeck_coefficient_at_that_power_factor_microvolt_per_K": {"300 K": -100}}, "overlap_of_these_bands_eV": 0.05}, "ground_state": {"method": "r²SCAN", "program": "our DFT code", "energy_above_hull_meV_per_atom": 0, "magnetic_order_without_4f_moments": "none"}, "notes_on_the_results": {"notes": ["The undoped crystal's own electrons and holes change the coefficient by 10 μV/K or more up to 10²⁰ per cm³ at 300 K, up to 10²⁰ at 600 K and up to 10²⁰ at 900 K, and the second set's often at heavier doping and lower temperature too. Those values hang on the overlap, and on giving electrons and holes the same relaxation time. r²SCAN can close a real gap. In our DFT code and without spin–orbit coupling, HSE06 gives these bands a gap of 0.21 eV.", "The bands have an overlap of 0.05 eV, against a gap of 0.11 eV without spin–orbit coupling. A narrow gap or an overlap can change much with the method, and these results with it. The 4f electrons of Ho are held in the core. That leaves out their moments, which would scatter the carriers, and their levels, which may lie in the gap and trap them.", "Within 0.3 eV of their bottom, the conduction bands have minima at X (3 valleys). Valleys with a barrier of under 15 meV between them count as one.", "The undoped values hang on the overlap, and the coefficient above all on the assumption that electrons and holes have the same relaxation time. At 300, 600 and 900 K the two sets disagree even in its sign, so the bands alone don't settle it.", "The highest power factor is sought among the dopings of 10¹⁷ to 10²¹ per cm³ that give the coefficient the carriers' own sign, and leave the Fermi level within 0.5 eV of the overlap. At 300 K its coefficient is under 100 μV/K in size, so the carriers' own conduction of heat would leave a poor thermoelectric."]}, "run_times": {"this_property": ["VASP, r²SCAN single point, 2 runs (3 atoms): 23 s (4×4×4 k-mesh, light settings) and 40 s (7×7×7 k-mesh) on 4 vCPUs (AMD EPYC).", "VASP, r²SCAN single point with band energies (3 atoms, 7×7×7 k-mesh, bands at 78 k-points): 62 s on 4 vCPUs (Intel Xeon).", "VASP, r²SCAN+SOC single point with band energies, 4 runs (3 atoms, 6×6×6 k-mesh): from 4.7 min (bands at 29 k-points) to 11 min (bands at 86 k-points) on 4 vCPUs, summing to 31 min.", "BoltzTraP2, band interpolation and Boltzmann transport (3 atoms, 8 bands, 172 irreducible k-points): 17 s on 4 vCPUs (AMD EPYC).", "BoltzTraP2, band interpolation and search for valleys (3 atoms, 8 bands, 172 irreducible k-points): 20 s on 4 vCPUs (AMD EPYC).", "Together these used 2.2 vCPU-hours."]}}